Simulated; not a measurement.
{"film": "amorphous InGaZnO₄ (cooled at 270 K/ps)", "defect": "one H in an oxygen vacancy", "method": "Plane-wave PAW DFT in VASP 6.6.1, with the potentials In_d, Ga_d_GW, Zn, O and H, at 450 eV, in a periodic amorphous cell of about 72 metal atoms, made self-consistent at the one k-point (¼, ¼, ¼). Each run begins with a rough one in PBEsol, which in a charged cell gives a BRMIX warning, as it starts from neutral atoms. Every run is a single point at a structure that r²SCAN relaxed in our DFT code, in a cell that a learned potential had quenched. A defect's structure is a minimum from a search about one site. It needn't be the lowest there, nor its charge the stable one. The cell has one defect for about 100 O, and a uniform background cancels any charge. Its O are matched to the perfect film's by the least movement, which also names any vacant site, and a distance from the defect is from the nearest of that site and its H. r²SCAN and LAK are meta-GGAs, and HSE06 is a screened hybrid. A quadrupole coupling, as NMR sees it, is C_Q = eQV_zz/h, where V_zz is the largest principal value in size of the electric field gradient at the nucleus, with the atoms at rest and no spin. η is that tensor's asymmetry, from 0 to 1, and near 1 the sign of C_Q means little. Q is 2.85783 for ²H, −25.58 for ¹⁷O, 772 for ¹¹⁵In, 107 for ⁷¹Ga and 122 for ⁶⁷Zn, in mb (Pyykkö, Mol. Phys. 116, 1328, 2018), the last good to 8%. The cores are frozen, so their polarisation is left out. The atoms described are any H, any hydroxyl's O, the nearest metal to any H on metal and, where electrons are trapped, the nearby metal or pair of metals whose spheres gain most s electrons in r²SCAN. Beside an H, those must also match the metals that hold the electrons in our DFT code. If that leaves no O or no metal, the most changed one is added, which is that within 4 Å whose 1s level the defect moves most, up or down. In, Ga and Zn count as bonded to O within 2.65, 2.35 and 2.5 Å, and to H within 2.45, 2.2 and 2.25, and H to O within 1.3.", "film's_making": "The film is modelled by 8 cubic, periodic and stoichiometric cells of 168 atoms, with no surface and no hydrogen of their own. A learned potential cooled each from a melt, at 270 K/ps from 1,900 to 700 K, at no pressure. r²SCAN relaxed the cells to zero pressure, though a cube keeps a shear stress of about 1 GPa, and aged them: it put a vacancy (neutral, and +2) or a proton at each O, or a hydride beside each metal atom, relaxed, undid that and relaxed again, and kept any form that was over 0.04 eV lower with no O–O or metal–metal bond. A wider search can still find lower ones. A sputtered or ALD film isn't made so, and its structure may differ.", "known_errors": "Against PySCF's r²SCAN with all electrons in 11 small molecules, the gradients at In, Ga and Zn were on average 10 to 12% too small with the usual potentials, and 2 to 4% with semicore ones, which free the next s and p shells. With either they were about 4% too small at O, and 3% too large at H. In four cells of amorphous InGaZnO₄, semicore potentials raised In's by 10%, Ga's by 9% and Zn's by 4%. No value here is corrected for that. In five defects' cells with the usual potentials, a cutoff of 600 eV or four k-points moved an element's in r²SCAN by under 1% on average. No larger cell was tried, and no second code has repeated a film.", "lab_check": "Against seven measured couplings of Zn, Ga and O in crystalline oxides and hydroxides, r²SCAN's median miss was 20%, which misses our bar of 15%, LAK's 20% and HSE06's 18%. r²SCAN's were 20 to 26% too small at three Ga, 43% at the one Zn, and up to 17% too large at three O. With semicore potentials, which we tried afterwards, its median miss was 18%. We found none at In or H, or in a film.", "series": "Quadrupole couplings: single H atoms in oxygen vacancies in amorphous InGaZnO₄ (cooled at 270 K/ps)", "cell": {"name": "cell 7, site 73", "atoms_with_no_defect": "In24 Ga24 Zn24 O96", "side_Å": 12.9, "film's_density_g/cm³": 5.75}, "charge": "−1", "hydrogen_is": "H on metal", "metals_about_the_vacant_site_in_the_perfect_film": "In2Ga2", "atoms_within_4_Å_of_the_defect_or_described_below,_by_their_numbers_in_this_cell,_xyz_in_Å": "the vacant site: -0.50 0.04 -0.52; H 167: 0.00 0.00 0.00; Ga 34: 0.68 1.34 -0.52; O 99: 0.68 0.43 -2.36; Ga 40: 0.19 -1.39 -2.24; In 17: -2.53 1.42 -0.92; O 149: -2.94 -0.51 -0.29; O 86: 0.48 2.21 1.28; O 100: -0.65 2.57 -1.19; O 98: -0.97 -2.45 -1.35; O 127: 0.46 -2.62 1.12; In 10: -0.06 1.01 2.80; O 117: 2.88 -0.85 0.43; O 164: -1.93 0.24 2.50; O 148: 2.48 1.89 -0.57; O 80: -2.66 0.63 -2.98; Zn 68: -2.86 -2.45 -0.85; Ga 39: 2.18 -2.31 1.43; Ga 25: 3.39 0.96 0.76; O 87: -2.61 2.65 0.81; O 125: 1.90 -2.16 -2.43; O 113: -0.68 -1.65 -3.89; Zn 51: 3.33 -1.05 -1.57; Zn 61: -2.54 -1.27 -3.51; In 2: -0.82 3.80 0.80; In 3: -1.72 -1.56 3.45; In 12: 0.69 -2.34 4.62", "about_this_form": ["This form is a minimum in r²SCAN, but not in HSE06. Relaxing it in HSE06 in our DFT code led to another structure, with a move of 0.6 Å. All values here, HSE06's included, are at r²SCAN's structure.", "A wider search in r²SCAN has since found a lower form at this site and charge.", "In r²SCAN this form's highest filled level lies over the conduction edge or within 0.3 eV of it, so in a larger cell the band may take its electrons.", "Its H is bonded as at charge +1, and metals nearby trap the two further electrons. Except in Ga-rich films with no In, such forms nearly always lie over their site's form at +1 in HSE06, even with the Fermi level at the conduction edge.", "The film doesn't go back once this defect is undone, so its changes include a lasting rearrangement."], "nuclei": [{"nucleus": "²H of atom 167", "is": "an H on metal", "neighbours_(and_how_many_O_each_metal_has)": "Ga at 1.59 Å (4 O); nearest O at 2.49 and 2.60 Å", "C_Q_MHz": {"r²SCAN": 0.06, "LAK": 0.062, "HSE06": 0.06}, "η": {"r²SCAN": 0.15, "LAK": 0.16, "HSE06": 0.15}}, {"nucleus": "¹⁷O of atom 127", "is": "the most changed O within 4 Å", "neighbours_(and_how_many_O_each_metal_has)": "Ga at 1.77 Å (4 O), Ga at 1.79 Å (4 O)", "from_the_defect_Å": 2.89, "in_the_perfect_film": "Ga at 1.83 Å (4 O), Ga at 1.86 Å (4 O), In at 2.17 Å (6 O)", "moved_from_there_Å": 0.31, "in_the_perfect_film_in_r²SCAN": {"C_Q_MHz": 5.05, "η": 0.59}, "C_Q_MHz": {"r²SCAN": -5.92, "LAK": -5.64, "HSE06": -6.15}, "η": {"r²SCAN": 0.32, "LAK": 0.33, "HSE06": 0.33}}, {"nucleus": "⁷¹Ga of atom 34", "is": "the nearest metal to an H on metal", "neighbours": "O at 1.88, 1.94, 2.02 and 2.05 Å; H at 1.59 Å; nearest metal Ga at 3.02 Å", "from_the_defect_Å": 1.59, "in_the_perfect_film": "O at 1.88, 1.90, 1.90, 1.99 and 2.00 Å; nearest metal Ga at 3.04 Å", "moved_from_there_Å": 0.2, "in_the_perfect_film_in_r²SCAN": {"C_Q_MHz": -17.0, "η": 0.97}, "C_Q_MHz": {"r²SCAN": -23.7, "LAK": -24.0, "HSE06": -24.6}, "η": {"r²SCAN": 0.23, "LAK": 0.2, "HSE06": 0.2}}, {"nucleus": "¹¹⁵In of atom 3", "is": "a metal with a share of the trapped electrons", "neighbours": "O at 2.05, 2.13 and 2.18 Å; nearest metal In at 2.80 Å", "from_the_defect_Å": 4.16, "in_the_perfect_film": "O at 2.09, 2.12, 2.13, 2.14, 2.17 and 2.36 Å; nearest metal Ga at 2.95 Å", "moved_from_there_Å": 2.62, "s_electrons_gained_in_r²SCAN": 0.2, "in_the_perfect_film_in_r²SCAN": {"C_Q_MHz": 109, "η": 0.64}, "C_Q_MHz": {"r²SCAN": 297, "LAK": 302, "HSE06": 316}, "η": {"r²SCAN": 0.68, "LAK": 0.69, "HSE06": 0.71}}, {"nucleus": "¹¹⁵In of atom 12", "is": "a metal with a share of the trapped electrons", "neighbours": "O at 2.14, 2.23, 2.24, 2.38 and 2.63 Å; nearest metal In at 2.80 Å", "from_the_defect_Å": 5.23, "in_the_perfect_film": "O at 2.08, 2.10, 2.16, 2.18 and 2.38 Å; nearest metal In at 3.11 Å", "moved_from_there_Å": 0.29, "s_electrons_gained_in_r²SCAN": 0.11, "in_the_perfect_film_in_r²SCAN": {"C_Q_MHz": 222, "η": 0.89}, "C_Q_MHz": {"r²SCAN": -307, "LAK": -317, "HSE06": -333}, "η": {"r²SCAN": 0.77, "LAK": 0.73, "HSE06": 0.75}}], "other_atoms_within_4_Å": {"columns": "the atom (and its neighbours), its distance from the defect in Å, C_Q in MHz in the perfect film in r²SCAN, the same here in r²SCAN, LAK and HSE06, and η here in r²SCAN", "rows": ["O 99 (Ga3) 2.22 4.50 5.15 4.83 5.32 0.70", "Ga 40 (4 O, was 5 O) 2.34 16.1 -22.5 -22.6 -23.6 0.62", "In 17 (5 O, was 6 O) 2.49 -135 178 177 187 0.99", "O 149 (InGaZn, was In2GaZn) 2.51 2.98 5.84 5.54 6.02 0.71", "O 86 (In2Ga) 2.60 5.28 4.33 4.02 4.53 0.86", "O 100 (In2Ga2) 2.62 3.15 4.09 3.89 4.18 0.69", "O 98 (GaZn2, was InGaZn2) 2.66 3.57 5.35 5.09 5.43 0.97", "In 10 (4 O) 2.98 189 230 226 244 0.82", "O 117 (Ga2Zn) 3.04 5.01 5.04 4.80 5.15 0.82", "O 164 (In2Zn) 3.16 6.04 5.15 4.83 5.32 0.28", "O 148 (InGa2) 3.17 5.57 6.09 5.81 6.27 0.11", "O 80 (In3Zn) 3.33 2.02 -1.70 -1.66 -1.68 0.89", "Zn 68 (5 O) 3.45 -6.5 24.3 25.0 24.8 0.11", "Ga 39 (4 O) 3.48 18.3 21.0 21.1 21.9 0.73", "Ga 25 (4 O) 3.60 20.1 12.8 12.8 13.3 0.70", "O 87 (In2Ga) 3.62 5.17 4.82 4.51 5.06 0.25", "O 125 (InGaZn2) 3.77 2.43 2.14 2.07 2.21 0.97", "O 113 (GaZn3) 3.77 -2.41 1.51 1.46 1.56 0.52", "Zn 51 (4 O) 3.83 18.2 17.6 17.9 17.8 0.65", "Zn 61 (4 O) 3.85 -14.0 19.4 19.8 19.8 0.65", "In 2 (6 O) 3.97 185 239 235 249 0.45"]}, "run_times": ["r²SCAN ground state, with core levels and field gradients, in VASP, 2 runs (168 atoms): 680 to 855 s each on 16 vCPUs (AMD EPYC).", "LAK ground state, with core levels and field gradients, in VASP (168 atoms): 706 s on 16 vCPUs (Intel Xeon).", "HSE06 ground state, with core levels and field gradients, in VASP (168 atoms): 2,466 s on 16 vCPUs (Intel Xeon)."]}